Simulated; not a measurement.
{"formula": "Sr3Al2As4", "space_group": "C2/c", "property": "surface energy and band edges", "of": {"face": "(1 1 0)", "termination": "AlAs, with Sr at 0.16 Å beneath it as cut"}, "method": {"name": "r²SCAN+rVV10 on a slab, with HSE06 for the band edges that are marked so", "program": "dft", "known_error": "In our tests on ten faces, ionisation energies were on average 0.4 eV off in HSE06 and 0.8 in r²SCAN, and up to 1.1 and 1.7 too low (MgO), and seven faces' affinities 0.3 and 0.4 eV off on average, and up to 0.9 and 1.2; the surface energy is untested."}, "notes": ["The cut breaks 10.3 Sr–As (3.06 to 3.10 Å) and 3.4 Al–As (2.53 Å) bonds per nm², for the two new faces together.", "The slab is bare and stoichiometric. A learned potential (PET-OMat) chose its cut and starting positions, from which r²SCAN+rVV10 relaxed it, with its middle held. A reconstruction may have been missed.", "The remaining notes are on the crystal's structure and ground state.", "The gap in r²SCAN+rVV10 is typically 20 to 30% too narrow, by our tests."], "structure": {"cell": {"a": 13.5, "b": 10.442, "c": 6.806, "beta": 90.48}, "sites": [["Sr", "4e", 0, 0.0982, 0.25], ["Sr", "8f", 0.1221, 0.3704, 0.5381], ["Al", "8f", 0.205, 0.1234, 0.9189], ["As", "8f", 0.116, 0.3245, 0.0245], ["As", "8f", 0.159, 0.0822, 0.5741]], "relaxed_in": "r²SCAN+rVV10", "starting_structure": "a calculated one from the Materials Project", "slab": {"atoms": 54, "thickness_A": 24.8, "surface_cell": {"a": 6.81, "b": 8.53, "gamma": 89.6}}}, "values": {"surface_energy_J_per_m2": 0.85, "ionisation_energy_eV": 3.79, "electron_affinity_eV": 2.31, "ionisation_energy_hse06_eV": 3.91, "electron_affinity_hse06_eV": 2.14, "gap_at_face_eV": 1.48, "tensile_surface_stress_averaged_over_directions_N_per_m": 0.9, "outer_atoms_move_out_from_slab_middle_A": {"Al": -0.45, "As": 0.19}}, "ground_state": {"method": "r²SCAN+rVV10", "program": "dft", "energy_above_hull_meV_per_atom": 0, "magnetic_order": "none"}, "notes_on_the_results": {"notes": ["Another cut of this face gives 0.88 J/m²."]}, "run_times": {"this_property": ["The learned potential PET-OMat, first guess at the structure, which DFT may not use (18 atoms): 15 s on 4 vCPUs (AMD EPYC).", "The learned potential PET-OMat, screening and relaxations of candidate slabs, 3 runs (at most 128 atoms): from 57 s (1 face) to 7.9 min (14 faces) on 16 vCPUs (Intel Xeon), summing to 10 min.", "r²SCAN+rVV10 relaxation in a fixed cell, 8 runs (cell with vacuum): from 22 s (36 atoms, 6 k-points, 5 steps) to 2.2 min (108 atoms, 4 k-points, 5 steps) on 16 vCPUs, summing to 8.5 min.", "r²SCAN+rVV10 single point, 2 runs: 3 s (36 atoms, 24 k-points) and 4 s (72 atoms, 4 k-points, cell with vacuum) on one H100 GPU.", "r²SCAN+rVV10 single point, 3 runs (18 atoms): from 14 s (3×3×3 k-mesh) to 20 s (36 k-points) on 4 vCPUs, summing to 50 s.", "r²SCAN+rVV10 single point, 17 runs: from 12 s (36 atoms, 4 k-points, cell with vacuum) to 9.2 min (108 atoms, 28 k-points, cell with vacuum) on 16 vCPUs (AMD EPYC), summing to 28 min.", "r²SCAN+rVV10 single point with band energies, 4 runs (cell with vacuum): from 63 s (54 atoms, 9 k-points, bands at 20 k-points) to 8.4 min (108 atoms, 6 k-points, bands at 17 k-points) on 16 vCPUs (AMD EPYC), summing to 14 min.", "r²SCAN+rVV10 single point with band energies, 2 runs (18 atoms, bands at 1 k-point): 16 s (16 k-points) and 19 s (36 k-points) on 4 vCPUs (AMD EPYC).", "HSE06 single point with band energies (18 atoms, 36 k-points, bands at 2 k-points): 33 s on 32 vCPUs (AMD EPYC).", "HSE06 single point, 2 runs (72 atoms, 2 k-points, cell with vacuum): 15 to 29 min each on 32 vCPUs.", "HSE06 single point, 2 runs (36 atoms, 4 k-points, cell with vacuum): 13 to 17 min each on 16 vCPUs (AMD EPYC).", "Together these used 48 vCPU-hours and 7 s of an H100.", "These runs were for 5 cuts of its faces together."]}}